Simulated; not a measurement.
{"formula": "Ba6Ge25", "space_group": "P4_132", "property": "the elastic constants, and the bulk, shear and Young's moduli, in a hybrid", "method": {"name": "small strains in a hybrid, starting from the crystal as relaxed in r²SCANh", "program": "dft", "run_in": "r²SCANh", "as_run": ["The DFT code strained the relaxed crystal in r²SCANh. Its stresses are corrected for a coarse k-mesh by runs of r²SCAN. r²SCAN has next to no gap there, so that correction is rough. With unscreened exchange a metal's shear constants may be further off. In our tests of HSE06 on six metals, a third fewer k-points along each axis of the coarse mesh moved the bulk modulus by up to 1% and the shear modulus by up to 17%."], "by_quantity": ["elastic constant C₁₁, elastic constant C₁₂, elastic constant C₁₃, elastic constant C₃₃, elastic constant C₄₄, elastic constant C₆₆, isotropic Poisson's ratio, isotropic shear modulus, isotropic Young's modulus: r²SCANh; perhaps far from converged in the k-mesh"], "in_general": "The crystal is strained slightly along each independent direction, in the hybrid that relaxed it and its own magnetic order. Each cell's atoms are relaxed on a coarse k-mesh, and r²SCAN's change of stress on a fine one corrects for that, except in a magnetic or correlated insulator, or where a strain nearly closes r²SCAN's gap. The moduli are Hill's means at 0 K. The DFT code relaxes the crystal and each strained cell's atoms, and gives the stresses. Our own scripts combine them and fit the constants.", "caveats": ["A hybrid's shear constants of a metal may be far from converged on this k-mesh, and any instability may be the mesh's. In one test in PBE0, C₁₁ − C₁₂ ran from −29 to +86 GPa over five meshes.", "Those differ slightly, which adds to the error of any difference between the runs, and can by itself fail a check."]}, "caution": "Some of these results are doubtful; see the notes after them.", "structure": {"cell": {"a": 14.621}, "sites": [["Ba", "4a", 0.375, 0.375, 0.375], ["Ba", "8c", 0.0583, 0.0583, 0.0583], ["Ba", "12d", 0.125, 0.1891, 0.4391], ["Ge", "8c", 0.2142, 0.2142, 0.2142], ["Ge", "8c", 0.8258, 0.8258, 0.8258], ["Ge", "12d", 0.125, 0.8285, 0.0785], ["Ge", "24e", -0.0021, 0.2935, 0.0418], ["Ge", "24e", 0.0101, 0.3733, 0.3167], ["Ge", "24e", 0.0837, 0.584, 0.6458]], "relaxed_in": "r²SCANh", "starting_structure": "a measured one from the Crystallography Open Database"}, "values": {"bulk_modulus_in_GPa": 46, "shear_modulus_in_GPa": 26, "Young's_modulus_in_GPa": 66}, "notes_on_the_results": {"notes": ["The DFT code strained the relaxed crystal in r²SCANh. Its stresses are corrected for a coarse k-mesh by runs of r²SCAN. r²SCAN has next to no gap there, so that correction is rough. With unscreened exchange a metal's shear constants may be further off. In our tests of HSE06 on six metals, a third fewer k-points along each axis of the coarse mesh moved the bulk modulus by up to 1% and the shear modulus by up to 17%.", "Elastic constants in GPa (atoms relaxed under strains of about 2%): C₁₁ = 78.3, C₁₂ = 29.3, C₄₄ = 27.4.", "A polycrystal, by Hill's mean: bulk modulus 45.7 GPa, shear modulus 26.2 GPa, Young's modulus 66.0 GPa, Poisson's ratio 0.26.", "A strain moves atoms by up to 0.14 Å, so a constant may depend on the strain's size.", "Held at r²SCANh's lattice and not its own, and with its atoms relaxed, r²SCAN gives a bulk modulus of 45.2 GPa and a shear modulus of 25.7 GPa."]}, "run_times": {"this_calculation": ["r²SCAN relaxation in a fixed cell for the elastic constants (124 atoms, 4×4×4 k-mesh, 6 steps): 3.1 h on 16 vCPUs (Intel Xeon).", "r²SCAN relaxation in a fixed cell for the elastic constants, 2 runs (124 atoms, 4×4×4 k-mesh, 11 steps): 2.4 to 4.7 h each on 32 vCPUs.", "r²SCANh relaxation in a fixed cell for the elastic constants, 2 runs (124 atoms, 4 k-points): 7.8 h (7 steps) and 12 h (10 steps) on 32 vCPUs (AMD EPYC).", "r²SCAN single point for the elastic constants, 2 runs (124 atoms, 4 k-points): 53 to 65 s each on 16 vCPUs (Intel Xeon).", "r²SCAN single point for the elastic constants, 2 runs (124 atoms, 4×4×4 k-mesh): 26 to 27 min each on 32 vCPUs (Intel Xeon).", "Together these used 947 vCPU-hours."]}}